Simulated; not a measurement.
{"formula": "BaZnFe6O11", "space_group": "R-3m", "property": "effective masses", "method": {"name": "r²SCAN+U without spin–orbit coupling or phonons, as the bare bands' conductivity masses, averaged over each edge's carriers at 300 K", "program": "The DFT code and BoltzTraP2 26.3.1"}, "notes": ["A carrier's mass is the harmonic mean over directions.", "The distance to the next band is the least at one k-point, among the states within 0.1 eV of the edge.", "A density-of-states mass is that of one band with both spins which would hold as many carriers.", "The moments are held in their order, which a real crystal may have lost at 300 K. Another order, even of nearly the same energy, can halve or double a heavy mass.", "Values are capped at 50 mₑ. A heavier mass is only rough, and the interpolation's noise can make it far too light.", "These masses can depend strongly on the U, and with the same U two codes differed by a quarter in one of our tests. Real carriers in such a crystal may hop as small polarons, which are left out.", "The remaining notes are on the crystal's structure and ground state.", "In our tests on oxides, the gap in r²SCAN with a U missed measured ones by 0.5 eV on average, and was about as often too wide as too narrow.", "r²SCAN+U can choose the wrong magnetic order, or give one to a crystal that really has none."], "caution": "Some of these results are doubtful; see the notes after them.", "structure": {"cell": {"a": 5.887, "c": 43.657}, "sites": [["Ba", "6c", 0, 0, 0.2008], ["Zn", "6c", 0, 0, 0.3477], ["Fe", "3a", 0, 0, 0], ["Fe", "3b", 0, 0, 0.5], ["Fe", "6c", 0, 0, 0.124], ["Fe", "6c", 0, 0, 0.4339], ["Fe", "18h", 0.1639, 0.8361, 0.7232], ["O", "6c", 0, 0, 0.0814], ["O", "6c", 0, 0, 0.302], ["O", "18h", 0.153, 0.847, 0.0293], ["O", "18h", 0.158, 0.842, 0.5287], ["O", "18h", 0.1631, 0.8369, 0.2513]], "relaxed_in": "r²SCAN+U (U = 2.5 eV on Fe)", "starting_structure": "a calculated one from the Materials Project"}, "values": {"electron_mass_mₑ": 2.6, "electron_masses_by_direction_mₑ": {"in the ab plane": 1.8, "along c": "over 50"}, "electron_density_of_states_mass_mₑ": 2.7, "effective_density_of_conduction_states_at_300_K_per_cm3": 1.1e+20, "conduction_bottom_at": "Γ", "distance_to_the_next_conduction_band_of_its_spin_eV": 0.0, "distance_to_the_conduction_bottom_of_the_other_spin_eV": 0.43, "hole_mass_mₑ": 4.6, "hole_masses_by_direction_mₑ": {"in the ab plane": 3.1, "along c": "over 50"}, "hole_density_of_states_mass_mₑ": 3.6, "effective_density_of_valence_states_at_300_K_per_cm3": 1.7e+20, "valence_top_at": "Γ", "distance_to_the_next_valence_band_of_its_spin_eV": 0.02, "distance_to_the_valence_top_of_the_other_spin_eV": 0.5}, "ground_state": {"method": "r²SCAN+U", "program": "dft", "energy_above_hull_meV_per_atom": 10, "magnetic_order": "ferrimagnetic"}, "notes_on_the_results": {"notes": ["Electrons, whose edge lies at Γ: 1.77 mₑ in the ab plane and 460 along c, with a harmonic mean of 2.64. Their density-of-states mass, that of one band with both spins which would hold as many carriers as all their valleys do, is 2.75 mₑ. Two bands of one spin meet at the edge, to within 5 meV. The other spin's edge lies about 0.43 eV higher.", "Holes, whose edge lies at Γ: 3.11 mₑ in the ab plane and 150 along c, with a harmonic mean of 4.62. Their density-of-states mass, that of one band with both spins which would hold as many carriers as all their valleys do, is 3.59 mₑ. At the edge's own wavevector, the next band of its spin lies 0.12 eV lower. Among the states within 0.1 eV of the edge, that vertical distance falls to about 0.02 eV. The other spin's edge lies about 0.50 eV lower.", "The remaining notes are on the crystal's structure and ground state.", "The crystal's relaxation began in space group Cm with 38 atoms in the primitive cell, and ended within 0.03 Å of the higher symmetry of space group R-3m."], "on_the_method": {"known_error": "We have no test on magnets or on bands as narrow as its holes', whose masses depend strongly on the functional and the U, and whose real carriers often hop as small polarons."}}, "run_times": {"this_property": ["r²SCAN+U single point with band energies, 7 runs (38 atoms, 96 k-points, spin-polarised): from 62 s (bands at 43 k-points) to 10 min (bands at 160 k-points) on 16 vCPUs, summing to 40 min.", "BoltzTraP2, band interpolation and Boltzmann transport (38 atoms, 21 bands, 294 irreducible k-points): 7 s on 4 vCPUs (AMD EPYC).", "Together these used 11 vCPU-hours."]}}